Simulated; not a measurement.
{"formula": "AcZn2PN4", "space_group": "I-42m", "property": "refractive index and optical absorption", "method": {"name": "r²SCAN by independent particles, moved to HSE06's gap, without excitons, local fields, phonons or spin–orbit coupling", "program": "dft", "known_error": "In our tests on 54 crystals with direct gaps over 1.2 eV, it missed the refractive index measured below the gap by 3% on average, while Abbe numbers were about a quarter too high, and absorption near the edge was often only half the measured."}, "notes": ["The onsets share the error of HSE06's gap. In our tests on 150 semiconductors to which it gave 1 to 4 eV, HSE06 missed the measured gap by 0.3 eV on average, and was up to about 1 eV too narrow in ionic ones.", "The remaining notes are on the crystal's structure and ground state.", "The gap in r²SCAN is typically 20 to 30% too narrow, by our tests."], "caution": "Some of these results are doubtful; see the notes after them.", "structure": {"cell": {"a": 5.306, "c": 7.093}, "sites": [["Zn", "4d", 0, 0.5, 0.25], ["Ac", "2a", 0, 0, 0], ["P", "2b", 0, 0, 0.5], ["N", "8i", 0.1811, 0.1811, 0.3646]], "relaxed_in": "r²SCAN", "starting_structure": "a calculated one from the Alexandria database"}, "values": {"refractive_index_at_long_wavelengths": 2.36, "electronic_permittivity": 5.57, "refractive_index_at_589_nm": 2.44, "refractive_index_at_589_nm_by_polarisation": {"across c": 2.47, "along c": 2.37}, "birefringence_at_long_wavelengths": 0.091, "birefringence_at_589_nm": 0.096, "abbe_number": 24, "onset_of_direct_absorption_at_1_per_μm_eV": 3.43, "onset_above_band_gap_eV": 0.74, "onset_of_direct_absorption_at_10_per_μm_eV": 4.51, "direct_absorption_at_589_nm_per_μm": 0, "efficiency_of_an_ideal_solar_cell_0.5_μm_thick_by_direct_absorption_percent": 1.4}, "ground_state": {"method": "r²SCAN", "program": "dft", "energy_above_hull_meV_per_atom": 0, "magnetic_order": "none"}, "notes_on_the_results": {"notes": ["Every transition is moved up by 0.89 eV, which makes the least direct gap 3.10 eV, as in HSE06. The band gap in HSE06 is 2.69 eV, and without phonons nothing is absorbed between the two.", "The transition across r²SCAN's least direct gap, at Γ, is weak: its Kane energy 2|p|²/m is 0.28 eV, as a mean over polarisations (0.42 across c and 0.00 along c). That is summed over the 2 transitions within about 0.03 eV of the lowest. The first transition at that point whose mean Kane energy is 1 eV or more lies 0.29 eV higher.", "Direct absorption that is under 1 per μm, but can still matter in a thick piece, begins at the least direct gap of 3.10 eV.", "Some polarisation reaches 1 per μm at 3.39 eV, and at 3.87 eV all of them do, a spread of 0.47 eV. By axis, it is first reached at 3.87 eV across c and 3.39 eV along c.", "Up to 10 eV, the mean ε₂, smoothed by 0.1 eV, has peaks of 7.5 at 6.7 eV, 8.2 at 7.8 eV and 6.1 at 9.2 eV.", "Sunlight (AM1.5G) offers 4.1 mA/cm² above the band gap of 2.69 eV, of which a film 500 nm thick on a mirror, with no reflection at its front, absorbs 0.6 by direct transitions. With only the radiative loss of a perfect absorber with that gap, a film's efficiency would be 1.4%. With so indirect a gap a real film also absorbs with a phonon's help, as silicon does, and could be far more efficient.", "Spin–orbit coupling, which is left out, narrows the least direct gap by 0.30 eV, and may move the onsets by as much. A solar cell's efficiency could be far from this one."]}, "run_times": {"this_property": ["HSE06 single point with band energies (8 atoms, 5×5×5 k-mesh, bands at 4 k-points): 20 s on 16 vCPUs (AMD EPYC).", "r²SCAN single point with independent-particle optics, 2 runs (8 atoms, 192 k-points): 7 s (1 k-point for the optics, 24 empty bands) and 78 s (35 empty bands, k·p interpolation between the k-points) on 4 vCPUs (AMD EPYC).", "Together these used 11 vCPU-minutes."]}}